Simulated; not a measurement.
{"formula": "HfTi6Bi", "space_group": "Amm2", "property": "magnetic moments under pressure", "method": {"name": "r²SCAN, from cells of slightly less and more volume with the shape and atoms relaxed, at 0 K", "program": "dft", "known_error": "In our tests of r²SCAN on three strongly magnetic metals, the net moment's fall with pressure was within 12% of the measured one in two of them, but three times too small in YFe₂, and in 29 crystals whose d ln m/d ln V was 1 or more, another meta-GGA found no magnetic order in half, and typically differed by a factor of two in the rest."}, "notes": ["The values leave out spin–orbit coupling.", "The remaining notes are on the crystal's structure and ground state.", "r²SCAN can give a metal moments that are too large, or that the real one lacks, and can choose the wrong order."], "caution": "Some of these results are doubtful; see the notes after them.", "structure": {"cell": {"a": 4.731, "b": 6.573, "c": 9.753}, "sites": [["Hf", "2a", 0, 0, 0], ["Ti", "2a", 0, 0, 0.5055], ["Ti", "2b", 0.5, 0, 0.2094], ["Ti", "4d", 0, 0.2183, 0.252], ["Ti", "4e", 0.5, 0.226, 0.4779], ["Bi", "2b", 0.5, 0, 0.7378]], "relaxed_in": "r²SCAN", "starting_structure": "a calculated one from the Alexandria database"}, "values": {"log_moment_slope_with_log_volume": null, "hydrostatic_bulk_modulus_GPa": null}, "ground_state": {"method": "r²SCAN", "program": "dft", "energy_above_hull_meV_per_atom": 69, "magnetic_order": "antiferromagnetic"}, "notes_on_the_results": {"notes": ["Under pressure the cell's shape doesn't follow smoothly, so the numbers that follow may be far off, and don't count as results. With 2% less and more volume (steps of 0.02 in ln V), and the shape and atoms relaxed, in the same magnetic order, the pressure changes by +2.12 and −2.03 GPa, which is a bulk modulus of 104 GPa. Each 1% of volume changes a by 0.37%, b by 0.13% and c by 0.50%. The integral of the spin density's size, which is 0.75 μB per atom, changes by +5.44% when squeezed and by +11.97% when stretched. Those make no single slope, as where the spin state changes. The squeezed side alone gives a d ln m/d ln V of −2.72 and the stretched side 5.98, and neither counts as a result.", "Its elastic constants didn't settle whether the structure is mechanically stable, and these results are for it with its symmetry kept."]}, "run_times": {"this_property": ["r²SCAN relaxation in a fixed cell, 8 runs (16 atoms, 288 k-points, spin-polarised): from 3.6 min (2 steps) to 17 min (9 steps) on 16 vCPUs (Intel Xeon), summing to 53 min."]}}